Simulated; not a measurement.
{"formula": "TaNb2Sn", "space_group": "P4_2/mmc", "property": "plasma frequency and Fermi velocity", "method": {"name": "r²SCAN", "program": "The DFT code and BoltzTraP2 26.3.1", "known_error": "In our tests on 28 metals, its plasma frequencies missed the measured ones by 13% in the median and were mostly too high, most of all in the magnets Fe and FeSn, at 1.7 and 2.6 times the measured."}, "notes": ["BoltzTraP2 interpolated the bands from 880 irreducible k-points. The sums over the Fermi surface are at 300 K, without spin–orbit coupling. The plasma frequency is Drude's, unscreened. All electrons are taken to have one mean free path λ, which isn't calculated. Correlations that make electrons heavier are left out."], "structure": {"cell": {"a": 5.257, "c": 5.386}, "sites": [["Ta", "2e", 0, 0, 0.25], ["Nb", "4k", 0.2416, 0.5, 0.5], ["Sn", "2c", 0, 0.5, 0]], "relaxed_in": "r²SCAN", "starting_structure": "a calculated one from the Open Quantum Materials Database"}, "values": {"plasma_frequency_eV": 3.46, "rms_fermi_velocity_1e5_m_per_s": 2.78, "resistivity_times_mean_free_path_1e-16_ohm_m2": 12.5, "lowest_plasma_frequency_eV": 3.42, "highest_plasma_frequency_eV": 3.55, "resistivity_times_mean_free_path_along_best_axis_1e-16_ohm_m2": 11.8, "resistivity_times_mean_free_path_along_worst_axis_1e-16_ohm_m2": 12.9}, "ground_state": {"method": "r²SCAN", "program": "dft", "energy_above_hull_meV_per_atom": 0, "magnetic_order": "none"}, "notes_on_the_results": {"notes": ["The plasma frequency is 3.42 eV in the ab plane and 3.55 along c, with a root mean square of 3.46. On their own k-mesh, these sums have 1.10 states per eV and atom at the Fermi level.", "The resistivity times λ is 12.9 × 10⁻¹⁶ Ω m² in the ab plane and 11.8 along c, with a harmonic mean of 12.5."]}, "run_times": {"this_property": ["r²SCAN single point with band energies, 2 runs (8 atoms, 288 k-points): 12 s (bands at 60 k-points) and 21 s (bands at 144 k-points) on 4 vCPUs (AMD EPYC).", "r²SCAN single point with band energies, 5 runs (8 atoms, 288 k-points): from 11 s (bands at 320 k-points) to 17 s (bands at 880 k-points) on 16 vCPUs (AMD EPYC), summing to 64 s.", "BoltzTraP2, band interpolation and Boltzmann transport, 4 runs (8 atoms, 10 bands): from 8 s (336 irreducible k-points) to 13 s (880 irreducible k-points) on 4 vCPUs (Intel Xeon), summing to 40 s.", "Together these used 22 vCPU-minutes."]}}